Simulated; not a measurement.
{"material": "amorphous BaSiO₃ on Si", "family": "amorphous insulators on silicon, germanium and other cubic channels", "design": {"channel": "Si", "host": "Ba", "guest": "Si", "share": 0.5, "nitrogen": 0}, "what": "one cell of amorphous BaSiO₃", "formula": "Ba21O63Si21", "method": "Quenched from the melt with the learned potential PET-MAD, which also gave the vibrations, and relaxed with its cell in r²SCAN (our DFT code). The gap with vibrations is from one snapshot, so its difference from the gap at rest is noisy. A gap is at Γ. It passes over one filled level for every 20 anions, and up to as many empty ones that are spread over fewer than ten atoms. The optical permittivity is from r²SCAN in VASP.", "check_against_measurements": {"summary": "This method failed its check, against internal photoemission from one group on 12 channels and photoemission from seven groups on silicon. Between channels, a change in the insulator's conduction edge over the channel's valence edge was 0.68 eV off (root mean square), where 0.5 was allowed and predicting no change gives 0.70. A change of insulator was 0.69 eV off for electrons, against 0.64, and 0.87 for holes, against 0.92. Without silica, both were about twice as far off as predicting no change. Against internal photoemission, the conduction edges of insulators other than silica lay 0.5 eV too low on silicon, on average, and 0.5 eV too high on germanium. Barriers for holes were 0.7 eV too high on average, and Al₂O₃'s and HfO₂'s on silicon 0.9 to 2.3 eV too high. Nine of the alloy channels weren't compared, SiGe among them. The channel's gap, which the barrier for electrons subtracts, is unchecked, as are the density, the permittivity and the bonds.", "properties": {}}, "caveats": ["By our own rule, a cell is partly crystallised if its cations' strongest Bragg peak is over half a perfect crystal's. Glassy ones have 0.15 to 0.4 of it, and some lie between.", "The hybrid's gaps of these glasses can miss those of real films by about 2 eV either way. Silica's is 9.9 eV against a measured 8.9 (Afanas'ev and Stesmans, 2000)."], "quench_ps": 13.8, "partly_crystallised": false, "density_g_cm3": 3.925, "optical_permittivity_zz": 2.666, "gap_ev": {"r2scan": 3.826, "hse06": 4.757, "dielectric_dependent_pbe0": 6.577, "dielectric_dependent_pbe0_with_vibrations": 6.398}, "cations": {"Ba": {"anions_around": 6.19, "median_bond_angstrom": 2.732}, "Si": {"anions_around": 4.0, "median_bond_angstrom": 1.629}}, "largest_force_left_ev_angstrom": 0.05, "structure_from_learned_potential": {"lattice_angstrom": [[12.419, 0.0, 0.0], [0.0, 12.419, 0.0], [0.0, 0.0, 12.419]], "sites_fractional": [["Ba", 0.2143, 0.5383, 0.7323], ["O", 0.8562, 0.8081, 0.0882], ["O", 0.5305, 0.5115, 0.1909], ["Ba", 0.8289, 0.5337, 0.5603], ["Si", 0.5343, 0.1782, 0.0659], ["O", 0.2649, 0.3175, 0.0277], ["O", 0.6901, 0.6513, 0.3988], ["Si", 0.7994, 0.0242, 0.8364], ["O", 0.0224, 0.8467, 0.2857], ["O", 0.6512, 0.6755, 0.1341], ["O", 0.7076, 0.3446, 0.8845], ["O", 0.952, 0.5184, 0.3912], ["O", 0.2109, 0.9018, 0.1976], ["O", 0.7393, 0.0943, 0.4932], ["Si", 0.427, 0.2061, 0.5199], ["Ba", 0.8682, 0.1245, 0.1388], ["Si", 0.9482, 0.7159, 0.076], ["O", 0.4221, 0.8297, 0.7809], ["Ba", 0.3842, 0.3648, 0.192], ["Si", 0.5981, 0.398, 0.5027], ["O", 0.68, 0.4897, 0.0351], ["Ba", 0.4703, 0.0252, 0.7588], ["Ba", 0.3979, 0.9037, 0.07], ["Si", 0.6366, 0.0291, 0.0003], ["O", 0.2141, 0.2426, 0.2503], ["O", 0.5137, 0.6778, 0.524], ["O", 0.6992, 0.0479, 0.7571], ["Si", 0.1991, 0.2418, 0.5815], ["O", 0.5088, 0.5956, 0.9894], ["O", 0.178, 0.2195, 0.4527], ["O", 0.2287, 0.8524, 0.4088], ["O", 0.5973, 0.9096, 0.9902], ["Ba", 0.5634, 0.0313, 0.3691], ["Ba", 0.7726, 0.5049, 0.2631], ["O", 0.3282, 0.2542, 0.5964], ["Si", 0.0034, 0.1713, 0.8552], ["O", 0.9218, 0.3209, 0.5901], ["O", 0.4032, 0.5409, 0.6446], ["O", 0.1365, 0.1424, 0.6335], ["Si", 0.01, 0.3593, 0.6764], ["Ba", 0.4781, 0.6888, 0.2979], ["O", 0.3436, 0.4238, 0.8539], ["Ba", 0.9538, 0.4494, 0.9412], ["Ba", 0.0663, 0.9845, 0.4619], ["Si", 0.312, 0.7891, 0.8376], ["Si", 0.257, 0.1804, 0.3518], ["O", 0.6231, 0.8447, 0.4602], ["Ba", 0.5297, 0.4696, 0.7983], ["O", 0.8926, 0.1146, 0.81], ["O", 0.1481, 0.4691, 0.921], ["Si", 0.2773, 0.9213, 0.312], ["Si", 0.0765, 0.887, 0.1746], ["Ba", 0.9929, 0.3213, 0.3948], ["Ba", 0.7271, 0.7537, 0.9442], ["O", 0.0132, 0.2809, 0.7825], ["O", 0.6994, 0.3885, 0.4239], ["O", 0.5006, 0.4769, 0.4588], ["O", 0.7963, 0.325, 0.0896], ["O", 0.8747, 0.9393, 0.4475], ["O", 0.4033, 0.9066, 0.2874], ["O", 0.4593, 0.0867, 0.5516], ["O", 0.7598, 0.0499, 0.9618], ["O", 0.0389, 0.999, 0.124], ["O", 0.627, 0.093, 0.1178], ["O", 0.5345, 0.2798, 0.5218], ["O", 0.2617, 0.8737, 0.9232], ["O", 0.2497, 0.0503, 0.3431], ["O", 0.7558, 0.0178, 0.2919], ["Si", 0.1525, 0.0375, 0.7152], ["O", 0.9417, 0.6246, 0.1693], ["O", 0.9189, 0.1336, 0.366], ["Si", 0.2645, 0.4249, 0.9571], ["Si", 0.8219, 0.0519, 0.4004], ["O", 0.3791, 0.708, 0.1158], ["O", 0.0668, 0.7835, 0.0888], ["Si", 0.5905, 0.5691, 0.0927], ["O", 0.0027, 0.2029, 0.9786], ["O", 0.4232, 0.1635, 0.1249], ["O", 0.5802, 0.3001, 0.0576], ["O", 0.3319, 0.6113, 0.4494], ["O", 0.072, 0.9463, 0.6728], ["O", 0.8427, 0.9034, 0.8265], ["O", 0.6422, 0.4272, 0.6222], ["Ba", 0.8018, 0.8103, 0.2848], ["Ba", 0.092, 0.646, 0.3143], ["O", 0.3173, 0.5159, 0.0466], ["O", 0.2229, 0.7509, 0.7484], ["Si", 0.3804, 0.627, 0.0167], ["O", 0.3362, 0.6733, 0.9033], ["Ba", 0.3354, 0.8139, 0.5832], ["O", 0.1054, 0.0876, 0.8327], ["Ba", 0.7719, 0.9048, 0.6148], ["Ba", 0.741, 0.2318, 0.654], ["Si", 0.4304, 0.5704, 0.5231], ["Ba", 0.0538, 0.8374, 0.864], ["O", 0.5442, 0.1136, 0.947], ["O", 0.1334, 0.3499, 0.6165], ["O", 0.3797, 0.2124, 0.3934], ["O", 0.9409, 0.668, 0.9542], ["Ba", 0.1922, 0.137, 0.0599], ["O", 0.9932, 0.4807, 0.7145], ["O", 0.2763, 0.0087, 0.7151], ["Si", 0.6391, 0.7196, 0.4988], ["Si", 0.6979, 0.3574, 0.012], ["O", 0.715, 0.7085, 0.604]]}, "structure_after_r2scan": {"lattice_angstrom": [[12.18, -0.154, -0.067], [-0.154, 12.517, -0.175], [-0.067, -0.175, 12.44]], "sites_fractional": [["Ba", 0.208, 0.5406, 0.7436], ["O", 0.8627, 0.8004, 0.0841], ["O", 0.5327, 0.5145, 0.1865], ["Ba", 0.835, 0.5384, 0.5605], ["Si", 0.5293, 0.1766, 0.0695], ["O", 0.2701, 0.3179, 0.0291], ["O", 0.697, 0.6534, 0.3978], ["Si", 0.7919, 0.0265, 0.8402], ["O", 0.0211, 0.8449, 0.2786], ["O", 0.6618, 0.6728, 0.1324], ["O", 0.7005, 0.3376, 0.8776], ["O", 0.9561, 0.5213, 0.3868], ["O", 0.213, 0.9039, 0.1976], ["O", 0.7482, 0.0967, 0.4943], ["Si", 0.4306, 0.2082, 0.5255], ["Ba", 0.8742, 0.1306, 0.1413], ["Si", 0.9524, 0.7082, 0.0674], ["O", 0.4209, 0.8277, 0.7819], ["Ba", 0.3859, 0.367, 0.197], ["Si", 0.6015, 0.4013, 0.5047], ["O", 0.6741, 0.4872, 0.0241], ["Ba", 0.46, 0.0258, 0.7593], ["Ba", 0.4003, 0.9059, 0.0749], ["Si", 0.6368, 0.0291, 0.0112], ["O", 0.2162, 0.236, 0.2528], ["O", 0.5189, 0.674, 0.5215], ["O", 0.6893, 0.0436, 0.7604], ["Si", 0.1986, 0.2399, 0.5833], ["O", 0.5084, 0.6029, 0.9884], ["O", 0.179, 0.2148, 0.4542], ["O", 0.231, 0.8493, 0.4061], ["O", 0.6068, 0.9068, 0.0125], ["Ba", 0.5657, 0.03, 0.3776], ["Ba", 0.7744, 0.5052, 0.2594], ["O", 0.3302, 0.2548, 0.6017], ["Si", 0.002, 0.1719, 0.855], ["O", 0.9161, 0.3182, 0.5922], ["O", 0.394, 0.55, 0.6387], ["O", 0.1345, 0.141, 0.6336], ["Si", 0.0078, 0.356, 0.6792], ["Ba", 0.483, 0.6933, 0.2983], ["O", 0.3446, 0.4255, 0.8561], ["Ba", 0.9482, 0.4497, 0.9451], ["Ba", 0.0708, 0.9847, 0.4568], ["Si", 0.3085, 0.7911, 0.8405], ["Si", 0.2605, 0.1778, 0.3542], ["O", 0.6262, 0.8436, 0.4605], ["Ba", 0.528, 0.4797, 0.7929], ["O", 0.8865, 0.1162, 0.8095], ["O", 0.1462, 0.4627, 0.9261], ["Si", 0.2813, 0.9199, 0.3129], ["Si", 0.0774, 0.8833, 0.169], ["Ba", 0.9928, 0.3235, 0.4016], ["Ba", 0.7264, 0.7534, 0.9407], ["O", 0.0129, 0.2796, 0.7837], ["O", 0.7005, 0.3927, 0.4221], ["O", 0.4975, 0.4701, 0.4604], ["O", 0.7935, 0.3286, 0.083], ["O", 0.8764, 0.9409, 0.4391], ["O", 0.4089, 0.9045, 0.2891], ["O", 0.4618, 0.0911, 0.558], ["O", 0.7574, 0.0585, 0.9654], ["O", 0.0393, 0.9903, 0.1132], ["O", 0.6278, 0.1024, 0.124], ["O", 0.5414, 0.2823, 0.5311], ["O", 0.2637, 0.8815, 0.9238], ["O", 0.2576, 0.048, 0.3473], ["O", 0.755, 0.0207, 0.289], ["Si", 0.1395, 0.0342, 0.7094], ["O", 0.9465, 0.6128, 0.1528], ["O", 0.9272, 0.1332, 0.3625], ["Si", 0.2659, 0.4236, 0.96], ["Si", 0.8261, 0.0535, 0.3976], ["O", 0.3794, 0.7124, 0.1191], ["O", 0.0741, 0.7762, 0.0853], ["Si", 0.5925, 0.57, 0.0883], ["O", 0.0045, 0.2021, 0.9794], ["O", 0.4177, 0.1622, 0.13], ["O", 0.5737, 0.2978, 0.0525], ["O", 0.3349, 0.6072, 0.4363], ["O", 0.0453, 0.9509, 0.6675], ["O", 0.8365, 0.9075, 0.8343], ["O", 0.6483, 0.4392, 0.6225], ["Ba", 0.7977, 0.8137, 0.277], ["Ba", 0.096, 0.6472, 0.3042], ["O", 0.3172, 0.519, 0.049], ["O", 0.2139, 0.7512, 0.7532], ["Si", 0.3784, 0.6311, 0.0188], ["O", 0.3307, 0.6784, 0.9078], ["Ba", 0.3303, 0.7998, 0.5852], ["O", 0.1024, 0.0872, 0.8296], ["Ba", 0.7898, 0.911, 0.6159], ["Ba", 0.7336, 0.232, 0.6626], ["Si", 0.4296, 0.5688, 0.5176], ["Ba", 0.0489, 0.8487, 0.8712], ["O", 0.5352, 0.0999, 0.9554], ["O", 0.132, 0.3467, 0.6177], ["O", 0.3848, 0.214, 0.3986], ["O", 0.9416, 0.6661, 0.9427], ["Ba", 0.1955, 0.1352, 0.0577], ["O", 0.9928, 0.477, 0.7185], ["O", 0.2611, 0.9928, 0.7038], ["Si", 0.6459, 0.7215, 0.4985], ["Si", 0.692, 0.3551, 0.0051], ["O", 0.7244, 0.7148, 0.6036]]}, "run_times": ["r²SCAN and HSE06 on the channel's crystal in our DFT code (8 atoms): 26 s on 16 vCPUs (Intel Xeon).", "melt, quench and vibrations of the glass with PET-MAD, 6 runs (105 atoms): 1,019 to 1,570 s each on 4 vCPUs (AMD EPYC, Intel Xeon).", "r²SCAN relaxation of the glass in our DFT code, 6 runs (105 atoms): 133 to 418 s each on 16 vCPUs (AMD EPYC).", "levels of the glass in our DFT code, once with HSE06 and twice with dielectric-dependent PBE0, 6 runs (105 atoms): 228 to 705 s each on 16 vCPUs (AMD EPYC, Intel Xeon).", "melt and quench of the insulator on the channel with PET-MAD, 10 runs (219 atoms): 953 to 1,199 s each on 16 vCPUs (AMD EPYC, Intel Xeon).", "r²SCAN relaxation of the stack in our DFT code, 10 runs (219 atoms): 134 to 570 s each on 16 vCPUs (AMD EPYC, Intel Xeon)."]}